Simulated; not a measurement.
{"material": "TiNi₃ on 6H-SiC(000-1)", "family": "contacts to silicon carbide", "design": {"semiconductor": "6H-SiC", "face": "(000-1)", "contact": "TiNi3"}, "name": "TiNi₃ on 6H-SiC(000-1)", "semiconductor": "6H-SiC", "semiconductor_face": "(000-1)", "contact": "TiNi3", "contact_structure": "relaxed from COD 1010452", "contact_space_group": "P6_3/mmc", "spin": "none, so any magnetic order is left out", "terminating_element": null, "segregated_element": null, "method": "Periodic cells of alternating semiconductor and contact, each with two interfaces and its own orientation of the contact, which takes the strain. The learned potential PET-MAD chose each cell's endings and arrangement. Our DFT code then relaxed all but the semiconductor's middle in r²SCAN (PAW, 480 eV). A barrier joins r²SCAN's Fermi level to the bulk's HSE06 band edges through the electrostatic potential in that middle, with spin–orbit coupling in the valence edge. It is the named face's, and the interface energy is the mean of that face's and the opposite one's. The interface energy is against the bulk semiconductor and the strained contact, whose strain energy is the learned potential's, at the chemical potentials given, which are in the middle of any range that is left free, and against the pure element for any added atoms. That with no reservoir has each cell at the potentials that favour it least, of those that the two crystals allow. A relaxation has settled once its forces are under 0.12 eV/Å and the next step promises under 0.03 eV, or once they are under 0.35 eV/Å and two steps have gained under 0.03 eV.", "check_against_measurements": {"summary": "This method failed its comparison with measurements on such contacts. Against 8 published barriers of cleanly laid or reacted contacts on bare 6H-SiC, it was 0.39 eV off (root mean square), and 0.18 eV too high on average. Seven more, on oxygen-covered 3C-SiC, were 0.71 eV too low. Over all 15, the difference between two contacts was 0.51 eV off, which is worse than the 0.41 eV of predicting none, and had the right sign in only 12 of 23 pairs that differ by 0.2 eV or more. Most compounds, and interface energies, are unchecked. The calculated gaps are 0.11 to 0.14 eV under the measured ones in Hara's thesis (Kyoto University). So these values are this method's, and aren't known to be a real contact's.", "properties": {}}, "notes": ["with one cell, the barrier is that of the arrangement found, and another search could give a different one", "on this polar face the barrier is rough, as the potential's slope in the semiconductor's middle is followed in a straight line to the face", "every interface is clean and at 0 K; the search lets the outer 3 to 4 Å of each crystal mix, which for a reactive metal can take up most or all of the contact, as that may be only 11 Å thick", "the search is short and can miss the lowest arrangement, and the barriers have no image lowering or band bending", "the k-mesh is shifted to leave out the zone's centre, so states at a band's very edge aren't sampled; a negative barrier means that the Fermi level lies in the band, and its size is rough", "VASP supplied the band edges' small steps from the k-mesh to the true extrema, and the spin–orbit shift", "the search could add or remove outer atoms, so the element that meets the contact needn't be the one that usually ends this face"], "electron_barrier_eV": 1.7, "hole_barrier_eV": 1.21, "hse06_band_gap_eV": 2.91, "interface_energy_J_per_m2": 1.31, "interface_energy_with_no_reservoir_J_per_m2": 1.54, "values_are": "means over the cells", "cells_without_a_result": 0, "barrier_standard_error_eV": 0.27, "barrier_standard_error_is": "from the 0.27 eV by which such a contact's cells usually scatter", "chemical_potentials_against_the_elements_eV": {"Si": -0.36, "C": -0.36, "Ti": -0.94, "Ni": -0.31}, "cells": [{"contact_face": "(0001)", "contact_strains_percent": [5.5, 5.5], "area_angstrom2": 24.6, "formula": "C27Ni27Si29Ti9", "electron_barrier_eV": 1.7, "hole_barrier_eV": 1.21, "interface_energy_J_per_m2": 1.31, "rough_electron_barrier_at_the_opposite_face_eV": 1.34, "k_mesh": [6, 6, 1], "largest_force_eV_per_angstrom": 0.103, "relaxation_settled": true, "thickest_mixed_layer_angstrom": 0.0, "contact_atoms": 36, "contact_atoms_over_3.6_angstrom_from_the_semiconductors": 27, "structure_from_the_learned_potential": {"lattice_angstrom": [[4.615, 2.664, 0.0], [-4.615, 2.664, 0.0], [0.01, -0.006, 42.112]], "species": ["Ni", "Ni", "Ni", "Ti", "Ti", "Ni", "Ni", "Ni", "Si", "Si", "Si", "C", "C", "C", "Si", "Si", "Si", "C", "C", "C", "Si", "Si", "Si", "C", "C", "C", "Si", "Si", "Si", "C", "C", "C", "Si", "Si", "Si", "C", "C", "C", "Si", "Si", "Si", "C", "C", "C", "Si", "Si", "Si", "C", "C", "C", "Si", "Si", "Si", "C", "C", "C", "Si", "Si", "Si", "C", "C", "C", "Si", "Si", "Ti", "Ni", "Ni", "Ni", "Ni", "Ni", "Ni", "Ti", "Ti", "Ni", "Ni", "Ni", "Ni", "Ni", "Ni", "Ti", "Ti", "Ni", "Ni", "Ni", "Ni", "Ni", "Ni", "Ti", "Ti", "Ni", "Ni", "Ni"], "cartesian_positions_angstrom": [[-0.078, 0.869, -14.561], [2.303, 2.284, -14.561], [-2.276, 2.179, -14.56], [-0.017, 3.555, -14.473], [1.527, 0.888, -12.595], [1.585, 3.597, -12.571], [3.762, 2.254, -12.573], [-0.774, 2.147, -12.571], [1.53, 4.379, -10.419], [-1.477, 4.467, -10.419], [-0.05, 1.82, -10.42], [1.538, 0.891, -9.881], [3.078, 3.556, -9.716], [0.001, 3.556, -9.705], [1.538, 0.89, -7.92], [3.077, 3.554, -7.851], [0.0, 3.554, -7.848], [0.011, 0.009, -7.251], [1.539, 2.653, -7.251], [-1.55, 2.672, -7.251], [-1.544, 2.669, -5.354], [0.007, 0.005, -5.354], [1.54, 2.658, -5.354], [1.539, 0.889, -4.713], [-1.538, 0.889, -4.724], [0.001, 3.553, -4.724], [1.538, 0.888, -2.831], [-1.538, 0.888, -2.831], [0.0, 3.553, -2.831], [0.0, 1.776, -2.204], [1.538, 4.441, -2.204], [-1.538, 4.441, -2.204], [0.0, 1.776, -0.317], [1.538, 4.441, -0.317], [-1.538, 4.441, -0.317], [-1.538, 2.664, 0.307], [0.0, 0.0, 0.307], [1.538, 2.664, 0.307], [-1.538, 2.664, 2.2], [0.0, 0.0, 2.2], [1.538, 2.664, 2.2], [0.0, 1.776, 2.831], [1.538, 4.441, 2.831], [-1.538, 4.441, 2.831], [-0.002, 1.776, 4.722], [1.539, 4.437, 4.722], [-1.537, 4.439, 4.722], [1.538, 0.886, 5.339], [-1.538, 0.886, 5.35], [0.0, 3.551, 5.352], [1.538, 0.885, 7.227], [-1.538, 0.885, 7.244], [-0.0, 3.549, 7.248], [0.006, 0.002, 7.861], [1.54, 2.652, 7.861], [-1.547, 2.664, 7.861], [0.052, 0.03, 9.765], [1.542, 2.599, 9.765], [-1.594, 2.687, 9.765], [-0.001, 3.548, 10.305], [-1.538, 0.883, 10.332], [-3.076, 3.549, 10.486], [-0.002, 3.55, 12.124], [-1.538, 0.884, 12.168], [-3.076, 3.547, 13.285], [-0.769, 4.862, 13.69], [1.521, 3.557, 13.691], [-0.754, 2.226, 13.692], [0.752, 4.864, 15.624], [-1.519, 3.549, 15.623], [0.756, 2.24, 15.624], [-1.543, 0.889, 15.739], [1.534, 0.884, 17.644], [1.509, 3.55, 17.632], [-0.761, 2.24, 17.632], [3.853, 2.196, 17.632], [2.342, 2.287, 19.618], [-2.273, 2.148, 19.618], [-0.086, 0.886, 19.618], [-0.004, 3.551, 19.643], [1.532, 0.884, 21.6], [3.838, 2.223, 21.607], [1.542, 3.55, 21.609], [-0.777, 2.211, 21.608], [-1.465, 3.55, 23.586], [0.723, 4.814, 23.586], [0.725, 2.286, 23.586], [-1.544, 0.886, 23.613], [1.532, 0.883, 25.542], [1.52, 3.556, 25.579], [-0.762, 2.224, 25.579], [3.84, 2.201, 25.58]]}, "structure_relaxed_in_r2scan": {"lattice_angstrom": [[4.615, 2.664, 0.0], [-4.615, 2.664, 0.0], [0.003, -0.007, 42.097]], "species": ["Ni", "Ni", "Ni", "Ti", "Ti", "Ni", "Ni", "Ni", "Si", "Si", "Si", "C", "C", "C", "Si", "Si", "Si", "C", "C", "C", "Si", "Si", "Si", "C", "C", "C", "Si", "Si", "Si", "C", "C", "C", "Si", "Si", "Si", "C", "C", "C", "Si", "Si", "Si", "C", "C", "C", "Si", "Si", "Si", "C", "C", "C", "Si", "Si", "Si", "C", "C", "C", "Si", "Si", "Si", "C", "C", "C", "Si", "Si", "Ti", "Ni", "Ni", "Ni", "Ni", "Ni", "Ni", "Ti", "Ti", "Ni", "Ni", "Ni", "Ni", "Ni", "Ni", "Ti", "Ti", "Ni", "Ni", "Ni", "Ni", "Ni", "Ni", "Ti", "Ti", "Ni", "Ni", "Ni"], "cartesian_positions_angstrom": [[-0.051, 0.871, -14.547], [2.306, 2.274, -14.547], [-2.27, 2.197, -14.548], [-0.006, 3.557, -14.457], [1.535, 0.892, -12.541], [1.592, 3.606, -12.578], [3.769, 2.252, -12.576], [-0.761, 2.15, -12.575], [1.534, 4.373, -10.415], [-1.477, 4.471, -10.412], [-0.058, 1.814, -10.414], [1.538, 0.889, -9.889], [3.076, 3.553, -9.703], [-0.0, 3.553, -9.703], [1.539, 0.889, -7.915], [3.077, 3.553, -7.846], [0.0, 3.553, -7.847], [0.012, 0.007, -7.248], [1.538, 2.652, -7.247], [-1.549, 2.671, -7.248], [-1.545, 2.668, -5.352], [0.007, 0.004, -5.351], [1.539, 2.656, -5.351], [1.539, 0.888, -4.713], [-1.539, 0.888, -4.724], [0.0, 3.553, -4.726], [1.538, 0.888, -2.831], [-1.538, 0.888, -2.831], [0.0, 3.553, -2.831], [0.0, 1.776, -2.204], [1.538, 4.441, -2.204], [-1.538, 4.441, -2.204], [0.0, 1.776, -0.317], [1.538, 4.441, -0.317], [-1.538, 4.441, -0.317], [-1.538, 2.664, 0.307], [0.0, 0.0, 0.307], [1.538, 2.664, 0.307], [-1.538, 2.664, 2.2], [0.0, 0.0, 2.2], [1.538, 2.664, 2.2], [0.0, 1.776, 2.831], [1.538, 4.441, 2.831], [-1.538, 4.441, 2.831], [-0.005, 1.775, 4.721], [1.537, 4.441, 4.721], [-1.534, 4.441, 4.721], [1.539, 0.891, 5.335], [-1.542, 0.887, 5.353], [0.002, 3.55, 5.354], [1.536, 0.889, 7.218], [-1.536, 0.889, 7.246], [-0.001, 3.55, 7.249], [0.011, 0.005, 7.863], [1.542, 2.651, 7.862], [-1.555, 2.671, 7.863], [0.045, 0.029, 9.763], [1.541, 2.61, 9.762], [-1.588, 2.692, 9.763], [0.001, 3.552, 10.302], [-1.539, 0.891, 10.322], [-3.079, 3.554, 10.521], [-0.002, 3.554, 12.11], [-1.536, 0.889, 12.143], [-3.077, 3.553, 13.037], [-0.771, 4.871, 13.683], [1.526, 3.559, 13.681], [-0.76, 2.229, 13.683], [0.753, 4.86, 15.609], [-1.51, 3.551, 15.61], [0.757, 2.247, 15.608], [-1.538, 0.889, 15.72], [1.538, 0.887, 17.602], [1.511, 3.553, 17.621], [-0.754, 2.245, 17.621], [3.86, 2.196, 17.621], [2.342, 2.282, 19.602], [-2.272, 2.158, 19.602], [-0.073, 0.888, 19.602], [-0.0, 3.553, 19.633], [1.538, 0.887, 21.586], [3.84, 2.227, 21.597], [1.546, 3.552, 21.597], [-0.773, 2.212, 21.597], [-1.466, 3.55, 23.578], [0.732, 4.823, 23.578], [0.735, 2.281, 23.578], [-1.539, 0.888, 23.611], [1.537, 0.886, 25.542], [1.527, 3.559, 25.576], [-0.757, 2.224, 25.575], [3.843, 2.206, 25.576]]}}], "notes_on_the_results": {"notes": ["the search could add or remove atoms at the chemical potentials given, as if from a reservoir, and the interface energy includes what that gained; had the two crystals been their only source, with pure elements left over, the same cells would give 1.54 J/m², or less if those elements reacted in turn"]}, "run_times": ["structure search with the learned potential PET-MAD, 2 runs (92 to 220 atoms): 620 to 1,397 s each on 16 vCPUs (AMD EPYC).", "r²SCAN relaxation in our DFT code (92 atoms): 339 s on 16 vCPUs (Intel Xeon).", "r²SCAN single point in our DFT code (92 atoms): 588 s on 16 vCPUs (Intel Xeon)."]}